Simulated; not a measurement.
{"formula": "KTh2Se6", "space_group": "Immm", "property": "electric field gradients and quadrupole couplings", "method": {"name": "r²SCAN+rVV10", "program": "dft", "known_error": "In our tests on 74 crystals, 83 quadrupole couplings of various elements lay typically 10% from the measured ones, and within 25% four times in five, though small ones can be far off."}, "notes": ["The gradients are for atoms at rest. Vzz is the tensor's principal value of largest size. A coupling is the size of eQVzz/h, for the isotope's tabulated quadrupole moment Q (Stone, IAEA, INDC(NDS)-0833, 2021). A site's number counts its element's sites in the structure's order.", "Spin–orbit coupling is left out, which can move the gradients at and beside Th. In our tests it moved some heavy elements' by next to nothing, and Bi's in Bi₂Se₃ by over half.", "We haven't compared a gradient at Th with measurement, so the known error doesn't cover it."], "caution": "Some of these results are doubtful; see the notes after them.", "values": {"sites": {"K": {"Vzz_1e21_V_per_m2": 0.65, "asymmetry": 0.38, "Vzz_axis": "along b", "isotope": "39K", "quadrupole_coupling_size_MHz": 0.941, "highest_NQR_line_MHz": 0.482}, "Th": {"Vzz_1e21_V_per_m2": 11.8, "asymmetry": 0.2, "isotope": "229Th", "quadrupole_coupling_size_MHz": 891, "highest_NQR_line_MHz": 265}, "Se1": {"Vzz_1e21_V_per_m2": -1.75, "asymmetry": 0.74}, "Se2": {"Vzz_1e21_V_per_m2": 41.6, "asymmetry": 0.07}}}, "structure": {"cell": {"a": 4.214, "b": 5.564, "c": 21.825}, "sites": [["K", "2a", 0, 0, 0], ["Th", "4j", 0.5, 0, 0.3237], ["Se", "4i", 0, 0, 0.2275], ["Se", "8l", 0, 0.2456, 0.399]], "relaxed_in": "r²SCAN+rVV10", "starting_structure": "a calculated one from the Materials Project"}, "ground_state": {"method": "r²SCAN+rVV10", "program": "dft", "energy_above_hull_meV_per_atom": 0, "magnetic_order": "none"}, "notes_on_the_results": {"notes": ["At Th, Se1 and Se2, a coarser mesh of k-points may change the gradient by up to a quarter, or by 0.04 × 10²¹ V/m² where it is small."]}, "run_times": {"this_property": ["r²SCAN+rVV10 single point with electric field gradients, 2 runs (9 atoms): 21 s (768 k-points) and 26 s (1,620 k-points) on 16 vCPUs (AMD EPYC)."]}}